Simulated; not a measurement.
{"formula": "NaCrP2S7", "space_group": "C2", "property": "orbital make-up of the electronic states", "method": {"name": "r²SCAN, with Löwdin's projections of the states", "program": "our DFT code", "known_error": "In our tests on 61 crystals, our DFT code and VASP agreed within 0.05 eV on a centre and 1 point on a share nine times in ten, but another choice of orbitals often changes a share by 10 to 60% of itself, and typically moves a centre by 0.1 eV, or by 0.3 for an early metal's d and 0.7 for a metal's p."}, "notes": ["Our DFT code projects the states on free atoms' orbitals, made orthogonal by Löwdin's method, and our own script averages over energy, so counts and shares are approximate.", "A shell's centre is the mean energy of the middle 80% of its filled states, over all its element's atoms, and its marks are the means around their 10% and 90% points. Its count includes its share of the bonds, so a formally empty shell has one too.", "Energies are from the valence-band top, and states are counted down to −17 eV. A shell may have gaps between its marks, so its centre is a mean and needn't be a level. Weight in a distant band can pull a mark far out, and the centre too.", "The shares of the highest filled and the lowest empty state are means over any states that are degenerate with them. Those within 0.3 eV can differ, since a flatter band nearby can outweigh that state.", "The rest of the states lies in shells that aren't named, such as most elements' outer s, or in no orbital, as between the atoms. Most metals' empty p shells aren't projected on, so their neighbours' counts and shares take in part of that weight.", "The remaining notes are on the crystal's structure and ground state.", "r²SCAN can choose the wrong magnetic order, or give one to a crystal that really has none."], "caution": "The crystal's structure or ground state is in some doubt; see the notes after the results.", "structure": {"cell": {"a": 8.596, "b": 9.682, "c": 6.387, "beta": 101.34}, "sites": [["Na", "2a", 0, 0, 0], ["Cr", "2b", 0, 0.3029, 0.5], ["P", "4c", 0.205, 0.6506, 0.5763], ["S", "2b", 0, 0.7786, 0.5], ["S", "4c", 0.1641, 0.4746, 0.7254], ["S", "4c", 0.1483, 0.2754, 0.2194], ["S", "4c", 0.1896, 0.1351, 0.6797]], "relaxed_in": "r²SCAN", "starting_structure": "a calculated one from the Open Quantum Materials Database"}, "values": {"filled_shells": {"Cr 3d": {"electrons_per_atom": 4.7, "centre_eV": -1.77, "lower_mark_eV": -4.8, "upper_mark_eV": -0.3}, "P 3p": {"electrons_per_atom": 2.8, "centre_eV": null, "lower_mark_eV": null, "upper_mark_eV": -3.7}, "S 3p": {"electrons_per_atom": 4.6, "centre_eV": -2.53, "lower_mark_eV": -6.1, "upper_mark_eV": -0.5}}, "shares_within_0.3_eV_of_the_valence_band_top_percent": {"S 3p": 71, "Cr 3d": 26, "P 3p": 1, "the rest": 3}, "shares_within_0.3_eV_of_the_conduction_band_bottom_percent": {"Cr 3d": 51, "S 3p": 35, "P 3p": 4, "the rest": 11}, "shares_of_the_highest_filled_state_percent": {"S 3p": 81, "Cr 3d": 17, "the rest": 2}, "shares_of_the_lowest_empty_state_percent": {"Cr 3d": 52, "S 3p": 32, "P 3p": 5, "the rest": 11}}, "ground_state": {"method": "r²SCAN", "program": "our DFT code", "energy_above_hull_meV_per_atom": 22, "magnetic_order": "antiferromagnetic"}, "notes_on_the_results": {"notes": ["Part of P 3p lies far down, among the s bands, which pull its lower mark down to −13.2 eV, and can pull its centre too, which comes out at −7.76 eV, so neither is given as a value.", "The remaining notes are on the crystal's structure and ground state.", "The crystal's relaxation moved far from the starting structure.", "Without a U, the gap in r²SCAN of a compound with moments on an open d shell can be several times too narrow."]}, "run_times": {"this_property": ["Our DFT code, r²SCAN single point with density of states (22 atoms, 4×4×4 k-mesh, 448-point k-mesh for the density of states, spin-polarised): 2.8 min on 16 vCPUs (Intel Xeon)."]}}